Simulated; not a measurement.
{"material": "Al0.75Sc0.25N with C on 4.17% of the anion sites and O on 4.17% of the anion sites, stress-free", "wanted": "its permittivity, stiffness and piezoelectric constants", "series": ["Wurtzites with 2 C on anion sites and 2 O on anion sites, in a cell of 48 formula units, stress-free: the host changes", "Al0.75Sc0.25N with n C on anion sites and n O on anion sites, in a cell of 48 formula units, stress-free: the number n changes"], "method": "Plane-wave PAW DFT in our DFT code, at 0 K, in a neutral periodic cell of 48 formula units, Al36Sc12C2N44O2, with a smooth cutoff centred at 570 eV (510 in HSE06). Structures were searched with the learned potential PET-MAD, and relaxed on the forces of r²SCAN+rVV10. The cations are in one fixed quasi-random arrangement. Vacancies and guest anions are on the lowest sites that a search of the stress-free phase found. The cell's a and c are relaxed, and it keeps its hexagonal shape. Values in r²SCAN, PBEsol, LDA and HSE06 are each relaxed again in that functional, on its own lattice. Gaps are between the last filled and the first empty level on four k-points that include Γ, after a search for lower electronic states. Optical permittivities and Born charges are by perturbation theory, on k-points that our DFT code refines. The ions' harmonic response, the stiffness and the Berry phases are by finite differences on the k-point (¼, ¼, ¼), and in HSE06 on those four points.", "definitions": "Permittivities are relative and at fixed strain, stiffnesses are at fixed field, and piezoelectric constants are the proper ones. All are those of one domain, with no part from moving walls, hopping defects or a change of phase. Axis 3 is c, from a cation to the anion that it bonds along c, and the tensors are averaged about it. d33f = e33/C33 and e31f = e31 − e33·C13/C33 are a clamped film's, kt² = e33²/(e33² + ε₀·ε33·C33), and the sound speed is the longitudinal one at open circuit. The effective polar frequency is that at which one vibration with all the Born charges' strength would give the ions' part of the permittivity. The shifts are means along axis 3, for a field or a strain along it, and linearity is tested only there. Coordinations are Hoppe's effective ones.", "known_errors": ["Mean errors of r²SCAN+rVV10 against measurements at room temperature, with marks that were set beforehand: undoped wurtzites' stiffness, 5% on 15 values (mark 10%); undoped wurtzites' piezoelectric constants, 17% on 6 values (mark 20%); undoped wurtzites' static permittivity, 8% on 5 values (mark 15%); AlScN's stiffness, 5% on 14 values (mark 10%) and 8% on 6 changes with doping (mark 50%); AlScN's piezoelectric constants e, 10% on 11 values (mark 20%) and 22% on 2 changes with doping (mark 50%); AlScN's piezoelectric constants d, 13% on 7 values (mark 30%); d33 in wurtzite alloys other than AlScN, 57% on 4 values (mark 30%), which misses; their gain in d33, 37% on 6 changes with doping (mark 50%); AlN alloys' coupling, 36% on 7 values (mark 30%) and 65% on 2 changes with doping (mark 50%), which misses; AlN alloys' sound speed, 6% on 5 values (mark 7%) and 20% on 3 changes with doping (mark 50%); AlN alloys' static permittivity, 19% on 8 values (mark 20%); wurtzites' optical permittivity, 12% on 11 values (mark 10%) and 37% on 5 changes with doping (mark 50%), which misses.", "For AlN and its alloys alone, the sizes were off by these amounts: static permittivity −35 to +15% (9 values); constants e −13 to +24% (14 values); constants d −22 to +28% (9 values); coupling −4 to +94% (7 values); stiffness −16 to +14% (19 values); optical permittivity −6 to −3% (3 values).", "Most alloys' measured values are films' or resonators', and laboratories differ by up to about half, so that error may not all be the method's. Strained films, GaN's piezoelectric constants and hosts other than AlN, GaN and ZnO weren't checked against measurements.", "Against denser k-meshes, in three alloys, the semilocal permittivities, stiffnesses and e33 moved by 0.2% at most, and the shears' e by under 2%.", "In 8 polar cells VASP, along our DFT code's patterns of shifts, differed on average by 12.6% in the ions' part of ε33, 1.2% in e33 and 0.3% in C33.", "In 12 nitride alloys, the standard deviation between two or three quasi-random arrangements was 0 to 8% in e33, 1 to 12% in d33f and 0 to 5% in ε33."], "phases": {"wurtzite": {"static_permittivity_33": {"r²SCAN+rVV10": 14.07, "r²SCAN": 14.13, "PBEsol": 15.2, "LDA": 14.96, "HSE06": 14.03}, "static_permittivity_11": {"r²SCAN+rVV10": 9.12, "r²SCAN": 9.16, "PBEsol": 9.69, "LDA": 9.5, "HSE06": 8.97}, "optical_permittivity_33": {"r²SCAN+rVV10": 5.22, "r²SCAN": 5.19, "PBEsol": 5.72, "LDA": 5.66, "HSE06": 4.97}, "optical_permittivity_11": {"r²SCAN+rVV10": 4.83, "r²SCAN": 4.81, "PBEsol": 5.26, "LDA": 5.2, "HSE06": 4.64}, "e33_C_per_m2": {"r²SCAN+rVV10": 2.5, "r²SCAN": 2.42, "PBEsol": 2.68, "LDA": 2.82, "HSE06": 2.52}, "e31_C_per_m2": {"r²SCAN+rVV10": -0.81, "r²SCAN": -0.79, "PBEsol": -0.85, "LDA": -0.89, "HSE06": -0.8}, "e15_C_per_m2": {"r²SCAN+rVV10": -0.25, "r²SCAN": -0.24, "PBEsol": -0.26, "LDA": -0.28, "HSE06": -0.24}, "d33_pm_per_V": {"r²SCAN+rVV10": 17.1, "r²SCAN": 16.1, "PBEsol": 21.9, "LDA": 23.0, "HSE06": 17.5}, "d31_pm_per_V": {"r²SCAN+rVV10": -6.1, "r²SCAN": -5.7, "PBEsol": -7.7, "LDA": -8.1, "HSE06": -6.2}, "d15_pm_per_V": {"r²SCAN+rVV10": -2.3, "r²SCAN": -2.2, "PBEsol": -2.6, "LDA": -2.6, "HSE06": -2.2}, "d33f_pm_per_V": {"r²SCAN+rVV10": 10.58, "r²SCAN": 10.13, "PBEsol": 12.73, "LDA": 13.03, "HSE06": 10.8}, "e31f_C_per_m2": {"r²SCAN+rVV10": -2.15, "r²SCAN": -2.04, "PBEsol": -2.44, "LDA": -2.62, "HSE06": -2.17}, "thickness_coupling_kt2_percent": {"r²SCAN+rVV10": 17.5, "r²SCAN": 16.4, "PBEsol": 20.2, "LDA": 21.7, "HSE06": 18.0}, "C33_GPa": {"r²SCAN+rVV10": 236, "r²SCAN": 238, "PBEsol": 210, "LDA": 216, "HSE06": 233}, "C11_GPa": {"r²SCAN+rVV10": 331, "r²SCAN": 330, "PBEsol": 311, "LDA": 326, "HSE06": 333}, "C12_GPa": {"r²SCAN+rVV10": 156, "r²SCAN": 152, "PBEsol": 153, "LDA": 163, "HSE06": 155}, "C13_GPa": {"r²SCAN+rVV10": 126, "r²SCAN": 123, "PBEsol": 125, "LDA": 133, "HSE06": 126}, "C44_GPa": {"r²SCAN+rVV10": 110, "r²SCAN": 109, "PBEsol": 102, "LDA": 107, "HSE06": 111}, "sound_speed_along_c_km_per_s": {"r²SCAN+rVV10": 9.23, "r²SCAN": 9.23, "PBEsol": 8.86, "LDA": 8.96, "HSE06": 9.19}, "gap_eV": {"r²SCAN+rVV10": 2.93, "r²SCAN": 2.95, "PBEsol": 2.54, "LDA": 2.48, "HSE06": 3.75}, "lattice_constants_A": {"r²SCAN+rVV10": [3.237, 4.949], "r²SCAN": [3.239, 4.964], "PBEsol": [3.244, 4.937], "LDA": [3.22, 4.887], "HSE06": [3.238, 4.946]}, "what_explains_them_in_r²SCAN+rVV10": {"c_over_a": 1.529, "mean_u": 0.3967, "least_and_most_buckling_of_a_column_A": [0.2, 0.6], "volume_per_cation_site_A3": 22.45, "density_g_per_cm3": 3.364, "by_element": {"Al": {"coordination": 4.0, "bond_A": 1.902, "bader_charge_e": 2.49, "born_charge_11_33_e": [2.62, 2.71], "shift_against_N_pm_per_MV_per_cm": 0.28, "shift_against_N_pm_per_percent_of_strain": 1.12}, "Sc": {"coordination": 4.0, "bond_A": 2.087, "bader_charge_e": 1.89, "born_charge_11_33_e": [2.94, 3.46], "shift_against_N_pm_per_MV_per_cm": 0.56, "shift_against_N_pm_per_percent_of_strain": 2.36}, "N": {"coordination": 3.8, "bond_A": 1.925, "bader_charge_e": -2.36, "born_charge_11_33_e": [-2.72, -2.88]}, "O": {"coordination": 3.7, "bond_A": 1.958, "bader_charge_e": -1.63, "born_charge_11_33_e": [-2.35, -2.48], "shift_against_N_pm_per_MV_per_cm": 0.01, "shift_against_N_pm_per_percent_of_strain": 0.46}, "C": {"coordination": 3.9, "bond_A": 2.028, "bader_charge_e": -2.72, "born_charge_11_33_e": [-2.62, -3.6], "shift_against_N_pm_per_MV_per_cm": -0.21, "shift_against_N_pm_per_percent_of_strain": 0.39}}, "largest_shear_stress_that_the_held_shape_leaves_GPa": 1.5, "vacancies'_and_guest_anions'_sites": [{"what": "O", "bonded_sites": ["Al", "Al", "Sc", "Sc"]}, {"what": "C", "bonded_sites": ["Al", "Al", "Al", "Sc"]}, {"what": "O", "bonded_sites": ["Al", "Al", "Sc", "Sc"]}, {"what": "C", "bonded_sites": ["Al", "Al", "Sc", "Sc"]}], "effective_polar_frequency_11_33_per_cm": [625, 467], "ions'_part_of_the_permittivity_33": {"linear": 8.86, "between fields of ±1 MV/cm": 8.85}, "with_the_ions_clamped": {"e33_C_per_m2": -0.46, "C33_GPa": 379}, "ions'_part_of_e33_C_per_m2": {"linear": 2.96, "between strains of ±0.5%": 2.97}}}}, "changes": {"from": "AlN with Sc on 25% of the cation sites, stress-free", "the wurtzite phase's static permittivity along c": {"r²SCAN+rVV10": 2.1, "r²SCAN": 2.15, "PBEsol": 2.4, "LDA": 2.38, "HSE06": 2.17, "methods_agree_on_the_sign": "yes"}, "the wurtzite phase's e33, in C/m²": {"r²SCAN+rVV10": 0.25, "r²SCAN": 0.25, "PBEsol": 0.32, "LDA": 0.33, "HSE06": 0.25, "methods_agree_on_the_sign": "yes"}, "the wurtzite phase's d33 with its plane clamped, in pm/V": {"r²SCAN+rVV10": 1.52, "r²SCAN": 1.47, "PBEsol": 2.18, "LDA": 2.19, "HSE06": 1.6, "methods_agree_on_the_sign": "yes"}, "the wurtzite phase's thickness coupling kt², in %": {"r²SCAN+rVV10": 1.4, "r²SCAN": 1.4, "PBEsol": 2.2, "LDA": 2.2, "HSE06": 1.4, "methods_agree_on_the_sign": "yes"}, "the wurtzite phase's C33, in GPa": {"r²SCAN+rVV10": -12, "r²SCAN": -13, "PBEsol": -14, "LDA": -14, "HSE06": -13, "methods_agree_on_the_sign": "yes"}}, "r²SCAN+rVV10_structure_of_the_wurtzite_phase": {"cell_A": [[9.71, 0.0, 0.0], [0.0, 11.212, 0.0], [0.0, 0.0, 9.899]], "fractional_positions": {"Al": "0.9940 0.0068 0.0028; 0.1619 0.2528 0.0037; 0.0002 0.1632 0.2526; 0.1608 0.4136 0.2502; 0.9915 0.0033 0.5042; 0.1525 0.2535 0.5021; 0.9941 0.1703 0.7533; 0.1576 0.4160 0.7547; 0.9999 0.4985 0.0017; 0.0010 0.6691 0.2554; 0.1541 0.9170 0.2593; 0.9948 0.4987 0.5052; 0.1521 0.7523 0.5077; 0.9887 0.6629 0.7504; 0.1567 0.9217 0.7387; 0.3299 0.1728 0.2636; 0.5044 0.4103 0.2599; 0.5107 0.2475 0.5006; 0.3331 0.4970 0.0084; 0.5028 0.7477 0.9893; 0.5102 0.9239 0.2571; 0.5148 0.7508 0.5094; 0.5046 0.9140 0.7480; 0.8366 0.2483 0.0026; 0.6702 0.1604 0.2578; 0.6763 0.9980 0.5070; 0.8342 0.2499 0.5046; 0.6765 0.1653 0.7494; 0.8380 0.4164 0.7553; 0.6668 0.5012 0.9998; 0.8387 0.7483 0.0037; 0.8387 0.9185 0.2560; 0.6777 0.5016 0.5075; 0.8350 0.7510 0.5041; 0.6789 0.6702 0.7565; 0.8402 0.9144 0.7501", "Sc": "0.1559 0.7500 0.9832; 0.3294 0.0023 0.0040; 0.5015 0.2532 0.0011; 0.3333 0.9892 0.4748; 0.3277 0.1657 0.7285; 0.5051 0.4184 0.7399; 0.3287 0.6755 0.2451; 0.3277 0.4919 0.4845; 0.3326 0.6694 0.7247; 0.6742 0.9954 0.9910; 0.8361 0.4126 0.2450; 0.6699 0.6693 0.2455", "N": "0.9984 0.0018 0.1928; 0.1620 0.2499 0.1970; 0.9951 0.1644 0.4443; 0.1420 0.4098 0.4381; 0.9957 0.0074 0.6959; 0.1442 0.2576 0.6923; 0.9995 0.1682 0.9461; 0.1647 0.4175 0.9493; 0.0115 0.5096 0.1910; 0.1499 0.7593 0.1927; 0.9942 0.6635 0.4489; 0.1392 0.9115 0.4506; 0.9980 0.5005 0.6981; 0.1429 0.7580 0.7100; 0.9833 0.6545 0.9398; 0.5033 0.2460 0.2141; 0.3297 0.1837 0.4621; 0.5219 0.4113 0.4541; 0.3317 0.9811 0.6979; 0.5172 0.2405 0.6926; 0.3203 0.1747 0.9419; 0.5001 0.4297 0.9490; 0.3343 0.4861 0.2089; 0.5280 0.9084 0.4462; 0.3173 0.4893 0.6935; 0.5232 0.7532 0.7012; 0.3407 0.6613 0.9624; 0.4974 0.9060 0.9386; 0.6740 0.9977 0.2016; 0.8338 0.2342 0.1931; 0.6734 0.1615 0.4501; 0.8339 0.4144 0.4544; 0.6736 0.9986 0.7034; 0.8342 0.2524 0.6968; 0.6803 0.1713 0.9389; 0.8343 0.4142 0.9533; 0.6550 0.4950 0.1900; 0.8462 0.7575 0.1945; 0.6747 0.6645 0.4524; 0.8355 0.9157 0.4487; 0.6867 0.5101 0.6999; 0.8354 0.7530 0.6953; 0.6717 0.6686 0.9547; 0.8540 0.9067 0.9406", "O": "0.1475 0.9312 0.9316; 0.5055 0.7688 0.1810", "C": "0.3315 0.9991 0.2253; 0.3331 0.6832 0.4662"}}, "run_times": ["one phase's search with PET-MAD, and its r²SCAN+rVV10 relaxations in our DFT code, 2 runs (96 atoms): 734 to 2,039 s each on 8 vCPUs (Intel Xeon).", "r²SCAN+rVV10 relaxations and responses to fields and strains, for 1 phase, in our DFT code (96 atoms): 1,172 s on 16 vCPUs (Intel Xeon).", "the phases relaxed again in r²SCAN, in our DFT code, with steps from PET-MAD (96 atoms): 43 s on 8 vCPUs (AMD EPYC).", "r²SCAN relaxations and responses to fields and strains, for 1 phase, in our DFT code (96 atoms): 353 s on 16 vCPUs (AMD EPYC).", "the phases relaxed again in PBEsol, in our DFT code, with steps from PET-MAD (96 atoms): 57 s on 8 vCPUs (Intel Xeon).", "PBEsol relaxations and responses to fields and strains, for 1 phase, in our DFT code (96 atoms): 315 s on 16 vCPUs (Intel Xeon).", "the phases relaxed again in LDA, in our DFT code, with steps from PET-MAD (96 atoms): 61 s on 8 vCPUs (Intel Xeon).", "LDA relaxations and responses to fields and strains, for 1 phase, in our DFT code (96 atoms): 314 s on 16 vCPUs (AMD EPYC).", "HSE06 relaxations and responses to fields and strains, for 1 phase, in our DFT code (96 atoms): 9,091 s on 16 vCPUs (Intel Xeon)."]}